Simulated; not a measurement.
{"formula": "Sr7Hf(BO3)6", "space_group": "R-3", "property": "point defect", "of": {"defect": "interstitial H"}, "method": {"name": "r²SCAN supercell at one k-point, searched from several starting structures in PBEsol, corrected for its size, and set against HSE06's band edges", "program": "VASP 6.6.1, with our DFT code for the band edges and the permittivity, and pydefect 0.10.1 for the correction", "known_error": "Hydrogen's levels were 0.07 eV from measured ones on average in eight semiconductors, though in wide gaps it came out deep where a shallow state is also seen; formation energies were 0.5 eV off for Schottky and Frenkel pairs, nearly all in halides, and a like calculation of neutral oxygen vacancies was 0.8 eV off."}, "notes": ["Charges from +1 to −1 were calculated, in a supercell of 64 atoms whose images lie 9.6 Å apart. There, at one mean-value k-point, away from Γ, VASP relaxed ten defect structures with PBEsol, and then, with r²SCAN, the best at each charge that the defect held. A relaxation stops, often at its first step in the second functional, once it is predicted to gain under 4 meV more in the first or 8 meV in the second, and that gain is counted. One that runs out of steps may have up to 50 meV left. The size correction (after Kumagai and Oba) uses a static permittivity of 10.5 to 11.1 by axis.", "Only its likeliest places were calculated, so a lower one may have been missed. Only the nearest neighbours are listed, so longer bonds may be left out. HSE06 often makes so wide a gap too narrow, by a few tenths of an eV or, in the widest, by over 2 eV, so levels may lie further from one edge or both than is given, and one just inside the true gap may be missed. The edges' error also passes into the formation energies of charged states, and of those with a shallow or localised carrier.", "The remaining notes are on the crystal's structure and ground state.", "The gap in r²SCAN is typically 20 to 30% too narrow, by our tests."], "structure": {"cell": {"a": 12.497, "c": 9.413}, "sites": [["Sr", "3a", 0, 0, 0], ["Sr", "18f", 0.0406, 0.4628, 0.316], ["Hf", "3b", 0, 0, 0.5], ["B", "18f", 0.0553, 0.1988, 0.2429], ["O", "18f", 0.0067, 0.7428, 0.7992], ["O", "18f", 0.0399, 0.1561, 0.3844], ["O", "18f", 0.0475, 0.8669, 0.1581]], "relaxed_in": "r²SCAN", "starting_structure": "a calculated one from the Materials Cloud three-dimensional crystals database, as copied in the data set Massive Atomic Diversity"}, "values": {"host_band_gap_eV": 6.12, "stable_charges": [1, -1], "transition_levels": [{"charges": "+1/-1", "above_valence_band_eV": 3.55, "below_conduction_band_eV": 2.58}], "formation_energy_with_fermi_level_at_valence_band_top_eV": {"+1": -1.62, "-1": 5.47}, "formation_energy_with_fermi_level_in_mid_gap_eV": 1.44, "growth_for_these_energies": {"favours_the_defect": "most", "chemical_potentials_from_elements_at_0_K_eV": {"H": -0.71}, "in_equilibrium_with": ["H₂ gas at 1000 K and 1 bar"]}}, "ground_state": {"method": "r²SCAN", "program": "our DFT code", "energy_above_hull_meV_per_atom": 0, "magnetic_order": "none"}, "notes_on_the_results": {"notes": ["Aligned by the mean electrostatic potential, HSE06's valence-band top lies 0.83 eV below r²SCAN's, and its conduction-band bottom 0.30 eV above r²SCAN's, whose gap is 4.99 eV with the supercell's settings. These values leave out spin–orbit coupling, which hardly changes the ground state's gap. Unless it is said below, a deep level stays put while those edges move, so its depth changes by that edge's shift.", "The level (+1/−1) takes more than one electron at once (negative U), and there the charge 0 lies 1.37 eV higher.", "At a charge of +1, it has 1 O at 1.06 Å. At a charge of −1, it has 1 B at 1.31 Å.", "With the Fermi level at the valence-band top, the formation energy is 3.29 eV at a charge of 0. By these runs that charge is never stable.", "H₂ is taken as no richer than at 1000 K and 1 bar, and all else is at 0 K. Steam and hydrogen's other gaseous compounds are counted only as solids at 0 K, so in a crystal that hydrogen reduces easily the true formation energy is higher. With the Fermi level less than 1.62 eV above the valence-band top, or less than 0.65 eV below the conduction-band bottom, its energy is below zero, so it would form until it had pushed the Fermi level back."]}, "run_times": {"this_property": ["Our DFT code, HSE06 single point with band energies (32 atoms, 3×3×3 k-mesh, bands at 1 k-point): 1.9 min on 16 vCPUs (AMD EPYC).", "Our DFT code, r²SCAN single point with band energies (32 atoms, 54 k-points, bands at 4 k-points): 10 s on 16 vCPUs (AMD EPYC).", "Our DFT code, r²SCAN DFPT Γ-point phonons, permittivity and Born charges with their ground state (32 atoms, 3×3×3 k-mesh, further k-points of its own for the field's response): 76 s on 16 vCPUs (AMD EPYC).", "pydefect, finite-size charge corrections, 11 runs: 2 to 3 s each on 4 vCPUs (AMD EPYC), summing to 30 s.", "Its runs, timed or not, include those on the perfect crystal, and any on an element, but not those behind its hull of competing phases."]}}